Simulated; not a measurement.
{"fragment": "Al(CH3CH(CH2)CH3)3Cl", "formula": "AlC12H27Cl", "abbreviations": {"CH3CH(CH2)CH3": "isobutyl, C4H9"}, "face": "NiAl(110)", "about": "Part of a network of reactions for the thermal atomic layer deposition of NiAl on itself. The slab was cut from the crystal at rev-vdW-DF2's lattice (a = 2.881 Å), and is 6.2 Å thick, with its lowest 50% of atoms held and Al and Ni outermost. In rev-vdW-DF2 it had the lowest surface energy of 8 endings of 5 low-index faces that aren't polar, each in its smallest cell, at chemical potentials midway between those of the film's equilibria with its two neighbouring solids. In rev-vdW-DF2's tests of this slab with Cl, CO and an adatom, a finer k-mesh than the energies' moved an energy of adsorption by up to 0.02 eV (1.2%), a wider cell (where the site was the same) by 0.01 eV (1.1%), and more held layers by 0.04 eV (2.9%), where the percentages are of those energies' mean size.", "method": "Plane-wave PAW DFT. rev-vdW-DF2 made the structures and vibrations, from starts that learned potentials proposed, and r²SCAN+rVV10, optB88-vdW and RPBE are single points on those structures. optB88-vdW is close kin to rev-vdW-DF2, so their agreement shows little, and RPBE has no dispersion, so it binds large fragments too weakly. A star marks what is adsorbed. Each fragment is alone in its cell on a clean face, where a film that grows is crowded and rough. Energies are electronic, with no zero-point energy unless they say so. The slab is Al56Ni56, with its lowest 56 atoms held, in a cell of 1.64 nm² by 27.5 Å, with a dipole correction. Its k-mesh is 2×2 shifted for structures and 3×3 for energies, which are extrapolated from a Gaussian smearing of 0.2 eV. Each energy had a search for lower electronic states. rev-vdW-DF2's also tested for a magnet, and the other methods have spin only where it found one. Free molecules and solids were relaxed in rev-vdW-DF2 too, in cells and meshes of their own, and each method has one cutoff for them and the slab. Atoms count as bonded within 1.22 times the sum of their covalent radii plus 0.1 Å, and hollows of different stacking aren't told apart. Wavenumbers are with the slab held still, so by the reduced mass the stretch of a bond to one of its atoms is too low, by up to about half where that atom is much the lighter.", "search": "The learned potential PET-MAD relaxed 112 starts, which were made by docking it at random sites. It then tried 96 changes to the lowest. Another learned potential relaxed 144 more starts. DFT relaxed 4 of the proposed structures.", "known_errors": ["Against 9 binding energies of H, O and small molecules on Ru, Rh and Ir, derived from measurements, the mean absolute error was 0.33 eV (29% of the mean size) in rev-vdW-DF2, 0.49 (43%) in r²SCAN+rVV10, 0.33 (29%) in optB88-vdW and 0.29 (25%) in RPBE. In rev-vdW-DF2, all of them were too strong. RPBE's error is mostly that of NH₃ and two alkanes, which it binds too weakly or not at all. In rev-vdW-DF2, 7 differences between them of over 0.2 eV (0.61 on average) were 25% off, and 100% had the right sign. So rev-vdW-DF2 missed our pass mark (0.2 eV and 25%, with differences under 50% off and 85% right in sign). Trends between faces are barely tested. No measured case had a halogen, a precursor or a large ligand, or was on Mo or a compound.", "In all 26 whole reactions that were checked against tabulated enthalpies (of metal halides, carbonyls and RuO₄), all four methods put the way from the gaseous precursor to the film too far uphill, by a mean 1.6 to 1.9 eV a molecule (47% to 57% of the mean size). Their spread doesn't show this error, and how it's shared among the steps is unknown.", "A random 75 early fragments were searched again, about three times as hard and from another seed. In rev-vdW-DF2 that found a state over 0.1 eV lower (3% of a mean formation energy) in 6 of them, by at most 0.8 eV. The larger ones among them had had about 50 to 65 starts on PET-MAD, where later ones have 112."], "first_starts_that_became_something_else_on_PET-MAD": {"Al(CH3CH(CH2)CH3)3* + Cl*": 11, "Al(CH3CH(CH2)CH3)2Cl* + CH3CH(CH2)CH3*": 2, "Al(CH3CH(CH2)CH3)2* + CH3CH(CH2)CH3* + Cl*": 2}, "formation_energy_eV": {"reaction": "Al(solid) + 12 CH4(g) + HCl(g) → Al(CH3CH(CH2)CH3)3Cl* + 11 H2(g)", "rev-vdW-DF2": 5.57, "r²SCAN+rVV10": 6.41, "optB88-vdW": 5.03, "RPBE": 9.63, "range": "4.60 eV, 69% of their mean size (1.38 eV without RPBE)", "signs": "agree"}, "in_rev-vdW-DF2": {"bonded": "C to 1 Al; Cl to 1 Al", "bonds_to_the_slab_Å": {"C15–Al(s)": [2.12], "Cl41–Al(s)": [2.52]}, "own_bonds_Å": {"Al1–C2": 1.97, "C2–C5": 1.55, "C5–C7": 1.53, "C5–C11": 1.53, "Al1–C15": 2.42, "C15–C18": 1.54, "C18–C20": 1.53, "C18–C24": 1.53, "Al1–C28": 1.97, "C28–C31": 1.55, "C31–C33": 1.53, "C31–C37": 1.53, "Al1–Cl41": 2.27}, "bader_charge_e": -0.84, "bader_charges_e": {"Al1": 2.24, "C2": -0.69, "C5": 0.08, "C7": 0.02, "C11": 0.02, "C15": -0.71, "C18": 0.08, "C20": 0.01, "C24": 0.01, "C28": -0.69, "C31": 0.08, "C33": 0.02, "C37": 0.02, "Cl41": -0.86}, "work_function_eV": {"clean": 4.87, "with_it": 4.48}, "largest_move_of_a_slab_atom_Å": 0.27, "poses_and_their_eV_above_it_on_the_structures_mesh": [["C to 1 Al; Cl to 1 Al", 0.0], ["Cl to 1 Al", 0.08], ["Cl to 1 Al and 1 Ni", 0.19]], "structure_Å": "Al1 0.00 0.00 3.95; C2 1.36 1.20 4.74; H3 1.73 0.76 5.68; H4 0.83 2.12 5.04; C5 2.56 1.56 3.83; H6 2.25 1.52 2.76; C7 3.07 2.98 4.09; H8 3.41 3.09 5.13; H9 3.91 3.23 3.42; H10 2.28 3.73 3.92; C11 3.71 0.56 4.00; H12 3.38 -0.48 3.81; H13 4.11 0.61 5.02; H14 4.54 0.78 3.30; C15 -1.04 1.48 2.34; H16 0.07 1.52 2.33; H17 -1.45 0.45 2.33; C18 -1.69 2.41 3.39; H19 -1.43 2.05 4.41; C20 -1.15 3.83 3.30; H21 -1.56 4.46 4.10; H22 -1.42 4.29 2.33; H23 -0.05 3.86 3.37; C24 -3.21 2.38 3.30; H25 -3.67 2.98 4.10; H26 -3.61 1.35 3.39; H27 -3.55 2.78 2.33; C28 -1.59 -0.86 4.75; H29 -1.29 -1.37 5.69; H30 -2.26 -0.04 5.07; C31 -2.37 -1.85 3.85; H32 -2.25 -1.56 2.79; C33 -1.82 -3.28 3.99; H34 -2.34 -3.97 3.30; H35 -1.98 -3.65 5.02; H36 -0.74 -3.33 3.77; C37 -3.87 -1.84 4.15; H38 -4.30 -0.83 4.01; H39 -4.41 -2.53 3.49; H40 -4.06 -2.13 5.20; Cl41 1.04 -1.50 2.60; Al(s) -1.31 1.86 0.27; Al(s) 1.03 -1.45 0.08"}, "run_times": ["a search for a fragment's poses with the learned potential PET-MAD (153 atoms): 1,533 s on 16 vCPUs (Intel Xeon).", "relaxations with a learned potential, and not DFT (153 atoms): 41 s on one shared H100.", "rev-vdW-DF2 relaxation of a slab, 5 runs (112 to 153 atoms): 39 to 897 s each on 16 vCPUs (AMD EPYC, Intel Xeon).", "rev-vdW-DF2 single point on a slab, with a search for lower electronic states, 4 runs (112 to 153 atoms): 33 to 1,399 s each on 16 vCPUs (AMD EPYC, Intel Xeon).", "r²SCAN+rVV10 single point on a slab, with a search for lower electronic states, 2 runs (112 to 153 atoms): 213 to 471 s each on 16 vCPUs (AMD EPYC).", "optB88-vdW single point on a slab, with a search for lower electronic states, 2 runs (112 to 153 atoms): 73 to 93 s each on 16 vCPUs (AMD EPYC).", "RPBE single point on a slab, with a search for lower electronic states, 2 runs (112 to 153 atoms): 48 to 123 s each on 16 vCPUs (AMD EPYC, Intel Xeon).", "rev-vdW-DF2 force constants of an adsorbate by finite differences in the DFT code, 7 runs (153 atoms): 1,376 to 4,628 s each on 16 vCPUs (AMD EPYC, Intel Xeon)."]}